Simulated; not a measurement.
{"formula": "HfZrO4", "space_group": "P2_1", "property": "a dopant's or impurity's charge states, levels and formation energy", "of": {"defect": "Ga on Hf's site"}, "series": ["Guests on Hf's site in HfZrO4 (P2_1)", "Ga on Hf's site in different crystals"], "results": {"r²SCAN": {"method": {"name": "r²SCAN supercell at one k-point, searched from several starting structures in PBEsol, corrected for its size, and set against HSE06's band edges, with the energies of the states that are stable or nearly so from a larger supercell of 192 atoms", "program": "VASP 6.6.1 for the supercells and the alignment of the band edges, and our DFT code for the host's permittivities, gap in HSE06 and competing phases, with our own scripts for the search, the relaxations and the size correction", "known_error": "As it's run here, 23 levels of single acceptors were 0.20 eV from measured ones on average, or 48% of their mean depth, and mostly too deep. It gave no value for 1 more, which may be the harder ones. The tests of the method as it's run here weren't blind: the calculation, and our rules for which values count, were refined after results on those cases had been seen, though nothing was fitted to them. With earlier builds and no larger supercell, a blind test missed our pass mark on 15 acceptors, whose depths were 0.20 eV from measured ones on average (75% of the mean depth), and mostly too large. Formation energies were checked only for 8 interstitial 3d metals in Si, and were 0.43 eV (16%) from measured ones on average, and mostly too low.", "formation_energies": "They are VASP's, all lowered by 0.22 eV, which is our DFT code's difference from it on single points at a charge of −1, each with its own elements. That is because VASP's PAW files here are lighter."}, "values": {"host_band_gap_in_HSE06_eV": 5.71, "stable_charges": [1, -1], "further_charges_may_be_stable": true, "transition_levels": [{"charges": "+1/-1", "above_valence_band_eV": 1.03, "below_conduction_band_eV": 4.67}], "formation_energy_with_fermi_level_at_valence_band_top_eV": {"+1": 1.34, "0": 2.48, "-1": 3.41}, "formation_energy_with_fermi_level_in_mid_gap_eV": 0.56, "growth_for_these_energies": {"favours_the_defect": "most", "chemical_potentials_from_elements_at_0_K_eV": {"Ga": -3.57, "Hf": -9.21}, "in_equilibrium_with": ["the phases into which the crystal would decompose, in its place", "O₂ gas at 1000 K and 1 bar", "solid Ga₂O₃ from the Materials Project", "solid HfO₂ from the Materials Project"]}, "capture_of_a_carrier": {"charge_before": 0, "captures": "electron", "zero_phonon_line_eV": 4.78, "relaxation_energy_eV": 1.15, "mean_phonon_energy_meV": 52, "huang_rhys_factor": 22.2, "classical_barrier_to_nonradiative_capture_eV": 2.87, "emission_peak_if_radiative_eV": 3.63, "emission_width_at_300_K_eV": 0.66}}, "bader_charges": {"method": "Bader's partition of r²SCAN's density in our DFT code, on VASP's structures and spins, in units of e. They are usually much smaller than formal charges.", "by_the_cell's_charge": {"+1": {"guest": 2.02, "atom_that_it_replaces": 2.74, "nearest_neighbours": [{"element": "O", "count": 5, "mean_charge": -1.22, "in_the_perfect_crystal": -1.36}]}, "−1": {"guest": 2.0, "atom_that_it_replaces": 2.74, "nearest_neighbours": [{"element": "O", "count": 6, "mean_charge": -1.34, "in_the_perfect_crystal": -1.36}]}, "−3": {"guest": 0.92, "atom_that_it_replaces": 2.74, "nearest_neighbours": [{"element": "O", "count": 6, "mean_charge": -1.32, "in_the_perfect_crystal": -1.36}]}}}, "second_code": {"method": "Our DFT code repeated the stable states in r²SCAN as single points on VASP's structures and spins, with its own PAW files and its own energies of the elements. It then searched each for a lower electronic state, with the spin free and the atoms held. The structures, the band edges, any change in a larger supercell and any hydrogen-like estimate are taken from the first calculation, so those aren't checked.", "levels_above_valence_band": {"(+1/−1)": {"VASP_eV": 1.03, "dft_eV": 1.07, "difference_as_percent_of_the_gap": 0.8}}, "formation_energy_from_the_elements_in_mid_gap": {"VASP_eV": 6.42, "dft_eV": 6.2, "difference_as_percent": -3.5}, "search_by_charge": {"+1": "It found no state more than 0.05 eV lower.", "−1": "It found no state more than 0.05 eV lower.", "−3": "It found no state more than 0.05 eV lower."}}, "g0w0": {"method": "Our DFT code ran G₀W₀ from r²SCAN, without spin–orbit coupling, on the host's own cell, with a k-mesh of 3×3×3, and on the defect's closed shells, with the supercell's 96 sites and one k-point. A closed shell's quasiparticle gives the level with the atoms held, and our own code corrects that for the cell's size, taking its charge as a point. VASP's energy of the relaxation that follows is added where an electron leaves, and subtracted where one arrives. A level that takes several electrons at once is the mean of its steps. These levels weren't converged in the cell's size or checked against measurements, and a d or f level can depend strongly on the functional from which G₀W₀ starts.", "host's_gap_eV": 6.01, "levels": {"(+1/−1)": {"r²SCAN's_level_as_percent_of_HSE06's_gap": 18, "no_value_in_G₀W₀": "Some of the charge went to a band."}}}}, "HSE06": {"method": {"name": "HSE06 supercell at one k-point, with the atoms relaxed from where r²SCAN left them after a search in PBEsol, and corrected for its size, with r²SCAN's changes of energy in a larger supercell of 192 atoms", "program": "Our DFT code, after the semilocal runs in VASP 6.6.1, with our own scripts for the search, the relaxations and the size correction", "known_error": "As it's run here, 22 levels of single acceptors were 0.12 eV from measured ones on average, or 29% of their mean depth. It gave no value for 2 more, which may be the harder ones. The tests of the method as it's run here weren't blind: the calculation, and our rules for which values count, were refined after results on those cases had been seen, though nothing was fitted to them."}, "values": {"host_band_gap_eV": 5.74, "stable_charges": null, "transition_levels": [{"charges": "+1/-1", "above_valence_band_eV": 1.22, "below_conduction_band_eV": 4.51}, {"charges": "-1/-3", "above_valence_band_eV": null, "below_conduction_band_eV": null}]}}, "DD-RSH-CAM": {"method": {"name": "DD-RSH-CAM supercell at one k-point, with the atoms relaxed from where r²SCAN left them after a search in PBEsol, and corrected for its size, with r²SCAN's changes of energy in a larger supercell of 192 atoms", "program": "Our DFT code, after the semilocal runs in VASP 6.6.1, with our own scripts for the search, the relaxations and the size correction", "known_error": "As it's run here, 20 levels of single acceptors were 0.53 eV from measured ones on average, or 122% of their mean depth, and mostly too deep. We count that as a miss. It gave no value for 4 more, which may be the harder ones. The tests of the method as it's run here weren't blind: the calculation, and our rules for which values count, were refined after results on those cases had been seen, though nothing was fitted to them."}, "values": {"host_band_gap_eV": 6.72, "stable_charges": null, "transition_levels": [{"charges": "+1/-1", "above_valence_band_eV": 1.94, "below_conduction_band_eV": 4.78}, {"charges": "-1/-3", "above_valence_band_eV": null, "below_conduction_band_eV": null}]}}}, "formation_energy_from_the_elements_in_mid_gap": {"about": "The guest comes from its element at 0 K, and any atom that it replaces returns to its own, so no compound limits their chemical potentials. The Fermi level is in the middle of HSE06's gap, and each method has its own lowest charge there. The elements have r²SCAN's structures and magnetic orders in each method, but for weak moments and moves worth under 0.05 eV, and any change that r²SCAN found in a larger supercell is added in each. Unless it's noted otherwise, the r²SCAN and rev-vdW-DF2 values are VASP's, shifted by our DFT code's difference from it on single points in r²SCAN. The HSE06 value comes from the same code and supercells as its levels, with no dispersion forces. The rev-vdW-DF2 value comes from single points in VASP on r²SCAN's structures and spins, at each charge within 0.5 eV of the lowest in r²SCAN. HSE06's and rev-vdW-DF2's formation energies haven't been checked against measurements. HSE06's value rests on elemental Hf, and a hybrid is poorly suited to a metal with partly filled d bands. The shift of VASP's values is 0.22 eV downwards.", "r²SCAN": {"program": "VASP, shifted towards our DFT code", "charge": -1, "energy_eV": 6.2}, "HSE06": {"program": "our DFT code", "charge": -1, "energy_eV": 6.17, "by_charge_with_fermi_level_at_valence_band_top_eV": {"+1": 6.59, "−1": 9.04}}, "rev-vdW-DF2": {"program": "VASP, shifted towards our DFT code", "charge": -1, "energy_eV": 5.89}, "agreement": {"on_the_sign": "they agree", "spread_eV": 0.31, "spread_as_percent_of_the_mean_size": 5}}, "explaining_quantities": {"about": "These are for the first supercell, and the charges that came out stable, except those whose energy is only an estimate. Each functional relaxes from the last one's structure, and stops once it's predicted to gain under 8 meV more (16 in r²SCAN, after its first step), so distances may be a few hundredths of an Å off its own minimum, or still the last one's. One k-point can split bonds that should be equal, by as much as 6% for a soft centre in a narrow gap, and so a splitting of that size doesn't show a real distortion. A guest's move off its site may be false too. Orbitals are Kohn–Sham ones at the supercell's one k-point, which misses the band edges, and count from that functional's own valence-band top with no correction for the cell's charge, so they aren't transition levels. The nearest atoms needn't all be bonded.", "host_band_edges_on_r²SCAN's_structure_with_the_mean_potentials_aligned": {"r²SCAN": {"valence_band_top_eV": 0.0, "conduction_band_bottom_eV": 4.57}, "HSE06": {"valence_band_top_eV": -0.73, "conduction_band_bottom_eV": 4.98}}, "host_static_permittivity_in_r²SCAN_principal_values": [20.5, 24.6, 25.8], "r²SCAN": {"moments_and_shares": "within VASP's atomic spheres", "nearest_atoms_of_the_replaced_atom_Å": {"O": [2.03, 2.11, 2.13, 2.13, 2.14, 2.23, 2.25]}, "by_charge": {"+1": {"nearest_atoms_Å": {"O": [1.87, 1.93, 1.97, 2.04, 2.06, 2.39, 2.47]}, "guest_off_its_site_Å": 0.36, "largest_move_of_a_host_atom_Å": 1.01, "the_cell's_moment_μB": 0, "highest_filled_orbital": {"eV": -0.05, "percent_on_the_guest": 0}, "lowest_empty_orbital": {"eV": 3.61, "percent_on_the_guest": 1}}, "-1": {"no_atom_moved_in_this_functional": true, "nearest_atoms_Å": {"O": [1.97, 2.02, 2.03, 2.05, 2.15, 2.19, 2.73]}, "guest_off_its_site_Å": 0.21, "largest_move_of_a_host_atom_Å": 0.29, "the_cell's_moment_μB": 0, "highest_filled_orbital": {"eV": -0.04, "percent_on_the_guest": 0}, "lowest_empty_orbital": {"eV": 4.59, "percent_on_the_guest": 5}}, "-3": {"is_settled": false, "nearest_atoms_Å": {"O": [2.12, 2.31, 2.32, 2.36, 2.5, 2.56, 2.62]}, "guest_off_its_site_Å": 0.16, "largest_move_of_a_host_atom_Å": 0.35, "the_cell's_moment_μB": 0, "highest_filled_orbital": {"eV": 3.53, "percent_on_the_guest": 50}, "lowest_empty_orbital": {"eV": 4.64, "percent_on_the_guest": 0}}}}, "HSE06": {"moments_and_shares": "Hirshfeld's and Voronoi's, in our DFT code", "nearest_atoms_of_the_replaced_atom_Å": {"O": [2.04, 2.12, 2.14, 2.14, 2.14, 2.23, 2.26]}, "by_charge": {"+1": {"is_settled": false, "nearest_atoms_Å": {"O": [1.91, 1.95, 2.03, 2.04, 2.39, 2.55]}, "guest_off_its_site_Å": 0.39, "largest_move_of_a_host_atom_Å": 1.07, "the_cell's_moment_μB": 0, "highest_filled_orbital": {"eV": -0.06, "percent_on_the_guest": 0}, "lowest_empty_orbital": {"eV": 5.41, "percent_on_the_guest": 2}}, "-1": {"is_settled": false, "nearest_atoms_Å": {"O": [1.95, 1.99, 2.03, 2.05, 2.14, 2.19, 2.75]}, "guest_off_its_site_Å": 0.21, "largest_move_of_a_host_atom_Å": 0.28, "the_cell's_moment_μB": 0, "highest_filled_orbital": {"eV": -0.07, "percent_on_the_guest": 0}, "lowest_empty_orbital": {"eV": 5.78, "percent_on_the_guest": 3}}, "-3": {"is_settled": false, "nearest_atoms_Å": {"O": [2.14, 2.34, 2.35, 2.38, 2.52, 2.58, 2.63]}, "guest_off_its_site_Å": 0.16, "largest_move_of_a_host_atom_Å": 0.36, "the_cell's_moment_μB": 0, "highest_filled_orbital": {"eV": 3.88, "percent_on_the_guest": 46}, "lowest_empty_orbital": {"eV": 5.82, "percent_on_the_guest": 0}}}}, "DD-RSH-CAM": {"moments_and_shares": "Hirshfeld's and Voronoi's, in our DFT code", "nearest_atoms_of_the_replaced_atom_Å": {"O": [2.04, 2.11, 2.12, 2.12, 2.15, 2.24, 2.3]}, "by_charge": {"+1": {"is_settled": false, "nearest_atoms_Å": {"O": [1.92, 1.94, 2.01, 2.01, 2.4, 2.62]}, "guest_off_its_site_Å": 0.4, "largest_move_of_a_host_atom_Å": 1.1, "the_cell's_moment_μB": 0, "highest_filled_orbital": {"eV": -0.06, "percent_on_the_guest": 0}, "lowest_empty_orbital": {"eV": 6.49, "percent_on_the_guest": 2}}, "-1": {"is_settled": false, "nearest_atoms_Å": {"O": [1.94, 1.96, 2.02, 2.05, 2.11, 2.2, 2.8]}, "guest_off_its_site_Å": 0.21, "largest_move_of_a_host_atom_Å": 0.31, "the_cell's_moment_μB": 0, "highest_filled_orbital": {"eV": -0.04, "percent_on_the_guest": 0}, "lowest_empty_orbital": {"eV": 6.82, "percent_on_the_guest": 1}}, "-3": {"is_settled": false, "nearest_atoms_Å": {"O": [2.13, 2.36, 2.36, 2.39, 2.55, 2.63, 2.65]}, "guest_off_its_site_Å": 0.17, "largest_move_of_a_host_atom_Å": 0.39, "the_cell's_moment_μB": 0, "highest_filled_orbital": {"eV": 4.18, "percent_on_the_guest": 48}, "lowest_empty_orbital": {"eV": 6.82, "percent_on_the_guest": 0}}}}}, "structure": {"host": {"relaxed_in": "r²SCAN", "relaxed_by": "our DFT code", "cell": {"a": 5.051, "b": 5.078, "c": 5.266, "beta": 90.03}, "sites": [["Hf", "2a", 0.2324, 0, 0.032], ["Zr", "2a", 0.234, 0.501, 0.4687], ["O", "2a", 0.0368, 0.2497, 0.7328], ["O", "2a", 0.0386, 0.7501, 0.7708], ["O", "2a", 0.428, 0.1385, 0.3663], ["O", "2a", 0.4337, 0.6431, 0.1328]], "starting_structure": "an ordered model of a disordered alloy, made by putting other elements into a structure from the Materials Project or the Crystallography Open Database and relaxing it with the learned potential PET-OMat"}, "defect_in_r²SCAN": {"supercell_vectors_Å": [[-0.005, 0.0, 10.532], [10.099, 0.0, 5.265], [-0.002, 10.155, 5.266]], "the_16_nearest_atoms_from_the_guest_by_charge_Å": {"+1": [["O", -0.76, -0.99, -1.4], ["O", 1.59, 1.09, 0.02], ["O", -1.15, -1.06, 1.21], ["O", -1.05, 1.47, 0.96], ["O", 1.24, -1.56, 0.51], ["O", 1.46, 1.13, 1.52], ["O", -0.8, 1.57, -1.72], ["Hf", -2.11, -2.31, -0.39], ["O", 1.94, -1.48, -2.08], ["Zr", 0.28, -2.29, 2.26], ["Zr", -2.1, 0.26, 2.58], ["O", -3.1, 0.98, -0.91], ["Zr", -2.1, 0.27, -2.71], ["Hf", -2.06, 2.76, -0.4], ["Zr", 0.22, 2.86, 2.23], ["Hf", 2.93, -2.28, -0.38]], "-1": [["O", 1.48, 0.86, -0.97], ["O", 0.94, -1.72, 0.45], ["O", -1.05, -1.02, -1.41], ["O", 0.89, 0.83, 1.64], ["O", -1.43, 1.37, 0.84], ["O", -1.45, -1.16, 1.16], ["O", -1.28, 1.54, -1.85], ["O", 1.63, -1.72, -2.19], ["Zr", -0.09, -2.4, 2.21], ["Hf", -2.42, -2.35, -0.42], ["Zr", -0.11, 2.65, 2.14], ["Zr", -2.45, 0.14, 2.48], ["Hf", 2.61, -2.42, -0.43], ["Zr", 2.58, 0.14, 2.51], ["O", 0.92, 3.46, 0.43], ["Hf", -2.44, 2.65, -0.46]], "-3, not settled": [["O", 1.77, 0.81, -0.84], ["O", -1.21, -1.32, -1.45], ["O", 0.94, 0.85, 1.95], ["O", 0.93, -2.07, 0.68], ["O", -1.6, -1.35, 1.36], ["O", -1.32, 1.42, -1.66], ["O", -1.73, 1.45, 1.32], ["O", 1.59, -1.81, -2.0], ["Zr", -0.14, -2.51, 2.34], ["Zr", -0.14, 2.54, 2.34], ["Hf", -2.45, -2.49, -0.26], ["O", 0.92, 3.34, 0.6], ["Hf", -2.45, 2.52, -0.26], ["O", 0.83, 0.7, -3.4], ["Zr", -2.48, 0.01, -2.58], ["Zr", 2.58, 0.06, -2.53]]}}}, "notes": {"on all the methods": ["Charges from +1 to −3 were calculated, in a supercell of 96 atoms whose images lie 10.5 Å apart. There, at one mean-value k-point, away from Γ, VASP relaxed 86 defect structures with PBEsol, and then, with r²SCAN, the best at each charge that the defect held. A relaxation stops, often at its first step in the second functional, once it is predicted to gain under 4 meV more in the first or 8 meV in the second (16 after its first step), and that gain is counted. One that runs out of steps may have up to 50 meV left. The size correction (after Kumagai and Oba) uses a static permittivity of 20 to 26 by axis. Of the structures in PBEsol, 36 began from random distortions, at charges of +1, 0, −1, −2 and −3, and eleven of these came to no usable end. Where PBEsol left other forms near the best there, the lowest few were relaxed in r²SCAN too. Last, four in PBEsol began from the best structure of a nearby charge. That stage found no clearly lower state that is counted.", "This Ga has no valence electron left to give once the defect's charge is −1, so at +1 the further holes are on the host's atoms.", "Only the nearest neighbours are listed, so longer bonds may be left out.", "Every value leaves out spin–orbit coupling, which in r²SCAN narrows the host's gap by 0.03 eV (1%).", "The host was relaxed with its symmetry kept. On a coarser k-mesh that both codes took, VASP's gap with the supercell's PAW files differs from our DFT code's in HSE06 by −0.027 eV (−0.5%), and in DD-RSH-CAM by −0.045 eV (−0.7%). The conduction-band bottom is set by our DFT code's gap, so depths below it from VASP's cells would change by as much against VASP's own.", "DD-RSH-CAM's share of exact exchange comes from the electronic permittivity in r²SCAN, and wasn't made self-consistent. Fitted to the screening in the random-phase approximation on r²SCAN's bands, its inverse range is 1.51 Å⁻¹.", "The search can still miss a lower structure. In 91 settled defects of a random sample, twelve further random starting structures at each charge that they held lowered the least energy at some Fermi level by over 0.1 eV in 11, in r²SCAN's first supercell. The median of those falls was 0.4 eV (17% of the gap), and the largest 1.9 eV. Counting unstable charges too, 27 of 424 states fell by over 0.1 eV. This record's values include no such further random structures.", "To scale any error here, 0.1 eV is 1.8% of this crystal's gap in HSE06. The tests and other runs of ours that the methods' notes cite mostly used earlier builds of the programs."], "on r²SCAN": ["Aligned by the mean electrostatic potential, HSE06's valence-band top lies 0.73 eV below r²SCAN's, and its conduction-band bottom 0.41 eV above r²SCAN's, whose gap is 4.57 eV with the supercell's settings. Unless it is said below, a deep level stays put while those edges move, so its depth changes by that edge's shift.", "With r²SCAN, VASP also relaxed the states that are stable or nearly so in a larger supercell, of 192 atoms whose images lie 14.3 Å apart, and corrected them likewise. That changed their energies by −0.01 eV at +1, +0.02 eV at 0, +0.02 eV at −1, 0.00 eV at −2 and −0.04 eV at −3. The results include those changes, while the structures and the relaxation that follows a capture are the first cell's. Any other charge takes the change of the nearest one that was repeated. Counting from the valence-band top, the first cell alone gave (+1/−1) at 1.02 eV; (−1/−3) at 5.28 eV. Not all of that is settled.", "The level (+1/−1) takes more than one electron at once (negative U), and there the charge 0 lies 0.11 eV higher.", "At a charge of −1, it has 6 O at 1.97 to 2.19 Å, where Hf had 7 O at 2.03 to 2.25 Å (of which 1 O is now 2.73 Å away). At a charge of +1, it has 5 O at 1.87 to 2.06 Å, where Hf had 7 O at 2.03 to 2.25 Å (of which 2 O are now 2.39 to 2.47 Å away), and lies 0.4 Å off the site, and one O atom has moved 1.0 Å off its site, and two O have formed a bond of 1.51 Å. At a charge of −3, it has 6 O at 2.12 to 2.56 Å, where Hf had 7 O at 2.03 to 2.25 Å (of which 1 O is now 2.62 Å away).", "These energies put the crystal 19 meV per atom above its competing phases of other formulas, which is within the functional's error, so it is taken as level with them, which narrows the chemical potentials' range or fixes them.", "At a charge of 0 the defect can capture an electron from the conduction-band bottom, which frees 4.78 eV. The atoms then move, by 2.5 amu^½ Å in mass-weighted distance, and give 1.15 eV to phonons, so the emission peaks at 3.63 eV. Of that relaxation, 0.32 eV is the correction for the cell's size, mostly for the ions' polarisation beyond it. The motion and its forces are only those within the cell. By the forces that set off that motion, the phonons' mean energy is 52 meV, and so the Huang–Rhys factor is 22. That makes the band 0.57 eV wide at half its height in the cold, and 0.66 eV at 300 K. The two states' parabolas cross 2.9 eV up, which is the classical barrier to capture without light. Any error in HSE06's gap passes into these energies. This capture is at the level (0/−1), 0.93 eV above the valence-band top and 4.78 eV below the conduction-band bottom. That isn't among the levels above, since the state at a charge of 0 misses being stable by 0.11 eV where it comes nearest. In that state, with one unpaired electron and 59% of the atoms' spin on one O, it has 6 O at 1.97 to 2.08 Å, where Hf had 7 O at 2.03 to 2.25 Å (of which 1 O is now 2.73 Å away). Stiff modes rule the phonons' mean energy, so the Huang–Rhys factor is a lower bound. The electron is taken from its band's edge, though by this method it first traps itself in this crystal, by 0.38 eV, which would lower the zero-phonon line by as much. In our tests of an earlier version of this method in GaN, emission peaks were 0.15 to 0.9 eV too low, or 4 to 26% of its gap.", "At a charge of −3, but for the move of the conduction-band bottom to HSE06's, electrons are bound hardly more deeply than in the perfect crystal, if at all, and may lie on the host. So that charge isn't counted. Whether a charge more negative than −1 is stable isn't known, since that turns on an energy that this method can't give.", "These numbers aren't settled, and are only for information. With the Fermi level at the valence-band top, the formation energy came out at 8.70 eV at a charge of −2 and 13.90 eV at −3. Counted from the valence-band top, the runs put the level (−1/−3) at 5.25 eV.", "O₂ is taken as no richer than at 1000 K and 1 bar, and all else is at 0 K. With the Fermi level less than 2.30 eV below the conduction-band bottom its energy is below zero, so it would form until it had pushed the Fermi level back.", "HSE06 often makes so wide a gap too narrow, by a few tenths of an eV or, in the widest, by over 2 eV, so levels may lie further from one edge or both than is given, and one just inside the true gap may be missed. The edges' error also passes into the formation energies of charged states, and of those with a shallow or localised carrier.", "The chemical potentials rest on energies at 0 K in r²SCAN, by our DFT code, of the elements, the host and any competing phases, each relaxed within its symmetry and searched for lower magnetic states in small cells. Those phases were picked from lists of known and predicted crystals by earlier calculations and learned potentials' estimates, so one may have been missed. Unmeasured cells that seem to be only the host with a little of the guest weren't counted.", "Between the charges +1 and −1 this Ga's Bader charge changes by only 0.02 e, so the carriers that make that difference probably lie mostly on the host's atoms."], "on HSE06": ["Our DFT code then relaxed the perfect cell and five of the defect's structures in HSE06, on the same lattice. The perfect cell's atoms moved by up to 0.02 Å, which gained 0.13 eV, and the defect's structures were given the same moves beforehand. The valence-band top and the gap of 5.74 eV are HSE06's by our DFT code for the crystal's own cell, whose atoms were relaxed likewise, but on a k-mesh and with its symmetry kept. That widened the gap by 0.03 eV.", "The study in r²SCAN has these doubts. At a charge of −3, but for the move of the conduction-band bottom to HSE06's, electrons are bound hardly more deeply than in the perfect crystal, if at all, and may lie on the host. So that charge isn't counted. Whether a charge more negative than −1 is stable isn't known, since that turns on an energy that this method can't give. The hybrid started only from its structures, so a level beside a charge of −3 isn't settled here either.", "At each structure's end our DFT code searched for a lower electronic state, with the net spin free. The atoms were held in that search, so it can miss a state that is lower only once they have moved. For the states that count it found none more than 0.03 eV lower.", "With r²SCAN, VASP also relaxed the states that are stable or nearly so in a larger supercell, of 192 atoms whose images lie 14.3 Å apart, and corrected them likewise. That changed their energies by −0.01 eV at +1, +0.02 eV at 0, +0.02 eV at −1, 0.00 eV at −2 and −0.04 eV at −3. HSE06 wasn't run in that cell, and its energies at those charges are given the same changes. Any other charge takes the change of the nearest one that was repeated.", "As the Fermi level rises through the gap, the defect's charge seems to go from +1 to −1, then −3. (+1/−1) lies 1.22 eV above the valence-band top and 4.51 eV below the conduction-band bottom. It takes more than one electron at once (negative U), and there the charge 0 lies 0.35 eV higher. (−1/−3) isn't settled, and came out 5.33 eV above the valence-band top and 0.41 eV below the conduction-band bottom. It takes more than one electron at once (negative U), and there the charge −2 lies 0.14 eV higher.", "Counting from the valence-band top, the study from r²SCAN's energies, in HSE06's gap of 5.71 eV on r²SCAN's structure, has (+1/−1) at 1.03 eV; (−1/−3) at 5.24 eV. Not all of that study's levels are settled.", "At a charge of −1, it has 6 O at 1.95 to 2.19 Å, where Hf had 7 O at 2.04 to 2.26 Å (of which 1 O is now 2.75 Å away). At a charge of −3, it has 6 O at 2.14 to 2.58 Å, where Hf had 7 O at 2.04 to 2.26 Å (of which 1 O is now 2.63 Å away).", "The defect's own relaxation in HSE06 gained 0.07 eV at +1, 0.05 eV at 0, 0.03 eV at −1, 0.05 eV at −2 and 0.02 eV at −3.", "The following capture's numbers are only for information, and aren't settled, since one of its two states isn't counted as stable. At a charge of 0 the defect can capture an electron from the conduction-band bottom, which frees 4.87 eV. The atoms then move, by 3.1 amu^½ Å in mass-weighted distance, and give 1.39 eV to phonons, so the emission peaks at 3.47 eV. Of that relaxation, 0.34 eV is the correction for the cell's size, mostly for the ions' polarisation beyond it. The motion and its forces are only those within the cell. By the forces that set off that motion, the phonons' mean energy is 50 meV, and so the Huang–Rhys factor is 28. That makes the band 0.62 eV wide at half its height in the cold, and 0.72 eV at 300 K. The two states' parabolas cross 2.2 eV up, which is the classical barrier to capture without light. Any error in HSE06's gap passes into these energies. This capture is at the level (0/−1), 0.87 eV above the valence-band top and 4.87 eV below the conduction-band bottom. That isn't among the levels above, since the state at a charge of 0 misses being stable by 0.35 eV where it comes nearest. In that state, with one unpaired electron and 77% of the atoms' spin on one O, it has 6 O at 1.98 to 2.06 Å, where Hf had 7 O at 2.04 to 2.26 Å (of which 1 O is now 2.76 Å away), and lies 0.3 Å off the site.", "HSE06 often makes so wide a gap too narrow, by a few tenths of an eV or, in the widest, by over 2 eV, so levels may lie further from one edge or both than is given, and one just inside the true gap may be missed."], "on DD-RSH-CAM": ["Our DFT code then relaxed the perfect cell and five of the defect's structures in DD-RSH-CAM, on the same lattice. The perfect cell's atoms moved by up to 0.06 Å, which gained 0.25 eV, and the defect's structures were given the same moves beforehand. The valence-band top and the gap of 6.72 eV are DD-RSH-CAM's by our DFT code for the crystal's own cell, whose atoms were relaxed likewise, but on a k-mesh and with its symmetry kept. That widened the gap by 0.06 eV. DD-RSH-CAM's share of exact exchange falls from 100% at short range to 20% at long range, which is the inverse of the crystal's electronic permittivity, and is half way between at 0.3 Å. Where a band edge is made of d levels whose shell isn't full, DD-RSH-CAM's gap can be far too wide: by 1 to 3 eV in the monoxides from MnO to NiO (Liu et al., 2020, J. Phys.: Condens. Matter 32, 015502). In our tests it is 0.7 eV too wide in TiO₂, whose shell is empty, and in LiCoO₂, whose cobalt has no moment, it is 6.5 eV where HSE06 gives 4.2.", "The study in r²SCAN has these doubts. At a charge of −3, but for the move of the conduction-band bottom to HSE06's, electrons are bound hardly more deeply than in the perfect crystal, if at all, and may lie on the host. So that charge isn't counted. Whether a charge more negative than −1 is stable isn't known, since that turns on an energy that this method can't give. The hybrid started only from its structures, so a level beside a charge of −3 isn't settled here either.", "At each structure's end our DFT code searched for a lower electronic state, with the net spin free. The atoms were held in that search, so it can miss a state that is lower only once they have moved. For the states that count it found none more than 0.03 eV lower.", "With r²SCAN, VASP also relaxed the states that are stable or nearly so in a larger supercell, of 192 atoms whose images lie 14.3 Å apart, and corrected them likewise. That changed their energies by −0.01 eV at +1, +0.02 eV at 0, +0.02 eV at −1, 0.00 eV at −2 and −0.04 eV at −3. DD-RSH-CAM wasn't run in that cell, and its energies at those charges are given the same changes. Any other charge takes the change of the nearest one that was repeated.", "As the Fermi level rises through the gap, the defect's charge seems to go from +1 to −1, then −3. (+1/−1) lies 1.94 eV above the valence-band top and 4.78 eV below the conduction-band bottom. It takes more than one electron at once (negative U), and there the charge 0 lies 0.19 eV higher. (−1/−3) isn't settled, and came out 6.06 eV above the valence-band top and 0.67 eV below the conduction-band bottom. It takes more than one electron at once (negative U), and there the charge −2 lies 0.13 eV higher.", "Counting from the valence-band top, the study from r²SCAN's energies, in HSE06's gap of 5.7 eV, has (+1/−1) at 1.03 eV; (−1/−3) at 5.24 eV. That puts (+1/−1) 4.67 eV and (−1/−3) 0.46 eV below HSE06's conduction-band bottom. Not all of that study's levels are settled.", "At a charge of −1, it has 6 O at 1.94 to 2.20 Å, where Hf had 7 O at 2.04 to 2.30 Å (of which 1 O is now 2.80 Å away). At a charge of −3, it has 5 O at 2.13 to 2.55 Å, where Hf had 7 O at 2.04 to 2.30 Å (of which 2 O are now 2.64 Å away).", "The defect's own relaxation in DD-RSH-CAM gained 0.12 eV at +1, 0.12 eV at 0, 0.04 eV at −1, 0.08 eV at −2 and 0.05 eV at −3.", "The following capture's numbers are only for information, and aren't settled, since one of its two states isn't counted as stable. At a charge of 0 the defect can capture an electron from the conduction-band bottom, which frees 4.97 eV. The atoms then move, by 3.3 amu^½ Å in mass-weighted distance, and give 1.49 eV to phonons, so the emission peaks at 3.47 eV. Of that relaxation, 0.33 eV is the correction for the cell's size, mostly for the ions' polarisation beyond it. The motion and its forces are only those within the cell. By the forces that set off that motion, the phonons' mean energy is 50 meV, and so the Huang–Rhys factor is 30. That makes the band 0.64 eV wide at half its height in the cold, and 0.74 eV at 300 K. The two states' parabolas cross 2.0 eV up, which is the classical barrier to capture without light. Any error in DD-RSH-CAM's gap passes into these energies. This capture is at the level (0/−1), 1.75 eV above the valence-band top and 4.97 eV below the conduction-band bottom. That isn't among the levels above, since the state at a charge of 0 misses being stable by 0.19 eV where it comes nearest. In that state, with one unpaired electron and 85% of the atoms' spin on one O, it has 6 O at 1.97 to 2.06 Å, where Hf had 7 O at 2.04 to 2.30 Å (of which 1 O is now 2.81 Å away), and lies 0.3 Å off the site."]}, "run_times": ["HSE06 single point, with a search for lower states, in our DFT code (96 atoms): 25 s on one H100.", "HSE06 relaxation, with a search for lower states, in our DFT code (96 atoms): 19 s on one H200.", "HSE06 band edges of the host in our DFT code (12 atoms): 17 s on 16 vCPUs (AMD EPYC).", "HSE06 relaxation of the host's own cell in our DFT code (12 atoms): 60 s on 8 vCPUs (Intel Xeon).", "HSE06 band edges of the host in our DFT code (12 atoms): 54 s on 8 vCPUs (Intel Xeon).", "HSE06 relaxation, with a search for lower states, in our DFT code, 5 runs (96 atoms): 872 to 2,904 s each on 8 vCPUs (Intel Xeon).", "DD-RSH-CAM single point, with a search for lower states, in our DFT code (96 atoms): 37 s on one H200.", "DD-RSH-CAM relaxation, with a search for lower states, in our DFT code (96 atoms): 30 s on one H200.", "DD-RSH-CAM band edges of the host in our DFT code (12 atoms): 31 s on 16 vCPUs (AMD EPYC).", "DD-RSH-CAM relaxation of the host's own cell in our DFT code (12 atoms): 119 s on 8 vCPUs (AMD EPYC).", "DD-RSH-CAM band edges of the host in our DFT code (12 atoms): 67 s on 8 vCPUs (AMD EPYC).", "DD-RSH-CAM relaxation, with a search for lower states, in our DFT code, 5 runs (96 atoms): 1,396 to 4,598 s each on 8 vCPUs (AMD EPYC, Intel Xeon).", "HSE06 single point, with a search for lower states, in our DFT code (96 atoms): 316 s on 8 vCPUs (AMD EPYC).", "DD-RSH-CAM single point, with a search for lower states, in our DFT code (96 atoms): 473 s on 8 vCPUs (AMD EPYC).", "HSE06 single point of a reference in our DFT code, 2 runs (2 to 4 atoms): 37 to 61 s each on 8 vCPUs (AMD EPYC).", "r²SCAN single point, with a search for lower states, in our DFT code, 4 runs (96 atoms): 63 to 209 s each on 8 vCPUs (AMD EPYC, Intel Xeon).", "r²SCAN single point of a reference in our DFT code, 2 runs (2 to 4 atoms): 4 to 7 s each on 8 vCPUs (AMD EPYC).", "G₀W₀ of the host in our DFT code (12 atoms): 27 s on 16 vCPUs (AMD EPYC).", "G₀W₀ of a doped supercell in our DFT code, 2 runs (96 atoms): 148 to 215 s each on 16 vCPUs (Intel Xeon)."]}